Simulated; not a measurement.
{"formula": "La4MgGa2", "space_group": "R-3m", "property": "Bader charges", "method": {"name": "r²SCAN, with Bader's analysis of the density", "program": "our DFT code", "known_error": "In our tests on over 100 crystals, our DFT code's and VASP's mean charges of an element differed by 0.01 e in the median, and by about 0.3 e at most, in perchlorates, where our DFT code's match a calculation with all the electrons."}, "notes": ["Sites are numbered by element in the order of the structure's list, and are given only where an element's atoms differ by 0.05 e or more.", "A Bader charge is not an oxidation state: in a salt it's usually smaller, and in an alloy it also counts how the atoms share the space.", "Our own script averages the atoms' charges, and gives any maximum of the density on a bond between two like atoms of a non-metal or metalloid to those atoms.", "Electrons between the atoms, as in an electride, count as an atom's unless the density has a maximum there."], "values": {"mean_charges_e": {"La": 0.91, "Mg": 0.38, "Ga": -2.01}, "charges_of_unlike_sites_e": {"La1": 0.8, "La2": 1.02}, "mean_basin_volumes_Å3": {"La": 29.4, "Mg": 18.4, "Ga": 36.7}}, "structure": {"cell": {"a": 5.312, "c": 25.687}, "sites": [["La", "6c", 0, 0, 0.1348], ["La", "6c", 0, 0, 0.3862], ["Mg", "3a", 0, 0, 0], ["Ga", "6c", 0, 0, 0.2578]], "relaxed_in": "r²SCAN", "starting_structure": "a calculated one from the Alexandria database"}, "ground_state": {"method": "r²SCAN", "program": "our DFT code", "energy_above_hull_meV_per_atom": 63, "magnetic_order": "none"}, "run_times": {"this_property": ["Our DFT code, r²SCAN single point with Bader charges (7 atoms, 500 k-points): 18 s on 4 vCPUs (AMD EPYC)."]}}